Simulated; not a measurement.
{"formula": "Mg6Sb2PN", "space_group": "Fm-3m", "property": "large polarons", "method": {"name": "r²SCAN, by Fröhlich's model and Feynman's solution of it, from the band masses, the Born charges and the vibrations at Γ", "program": "dft", "known_error": "In our tests on six simple semiconductors and halides, the electrons' coupling lay within 20% of the value that follows from measurements in five (listed by Devreese, arXiv:cond-mat/0004497) and was half of it in CuCl (whose measured phonon we took from memory), and holes, edges of d or f bands and compounds of Pb, Bi or Po weren't tested."}, "notes": ["Spin–orbit coupling is left out. Where an edge is made of the levels of Sb, other than s levels, it can change that carrier's mass severalfold, and the other values change with the mass.", "Masses are in electron masses, at the polar phonons' energy from each band edge, and α is the Fröhlich coupling. The model leaves out short-range forces, which can trap a carrier whatever its α.", "The remaining notes are on the crystal's structure and ground state.", "With spin–orbit coupling a gap in r²SCAN is usually too narrow, so it needn't be nearer the real one than the gap without."], "caution": "Some of these results are doubtful; see the notes after them.", "structure": {"cell": {"a": 9.176}, "sites": [["Mg", "24e", 0.2693, 0, 0], ["Sb", "8c", 0.25, 0.25, 0.25], ["P", "4a", 0, 0, 0], ["N", "4b", 0.5, 0.5, 0.5]], "relaxed_in": "r²SCAN", "starting_structure": "a calculated one from the Alexandria database"}, "values": {"electron_frohlich_coupling": null, "electron_polaron_binding_meV": null, "electron_polaron_mass_m_e": null, "hole_frohlich_coupling": null, "hole_polaron_binding_meV": null, "hole_polaron_mass_m_e": null, "mean_longitudinal_polar_phonon_meV": null}, "ground_state": {"method": "r²SCAN", "program": "dft", "energy_above_hull_meV_per_atom": 65, "magnetic_order": "none"}, "notes_on_the_results": {"notes": ["A vibration at Γ is imaginary, at 81i cm⁻¹, so the crystal would distort. That vibration's kinetic energy is 100% Mg.", "ε∞ is 12.23. What follows is for the undistorted crystal, and leaves out any vibration that stays imaginary with the long wave's own field. By the others, 1/ε∞ − 1/ε₀, as a mean over directions, is 0.0609. The longitudinal polar modes that screen most lie between 19 and 69 meV. One mean stands for them only roughly. Of all this, only ε∞ counts as a value.", "Electrons, at Γ: the conductivity mass is 0.25, and α uses ⟨√m⟩² = 0.27, over 2 bands. Summed over the polar modes, α is 0.67, and with a mean phonon of 31 meV the length √(ħ/2mω) is 21.3 Å. The polaron is bound by 21.3 meV, and its mass is 0.28. By direction and band, the masses run from about 0.12 to 0.87 or more, so one mass stands for them only roughly. None of these numbers for the electrons counts as a value, since the crystal would distort.", "Holes, at Γ: the conductivity mass is 0.42, and α uses ⟨√m⟩² = 0.39, over 3 bands. Summed over the polar modes, α is 0.81, and with a mean phonon of 31 meV the length √(ħ/2mω) is 17.6 Å. The polaron is bound by 25.8 meV, and its mass is 0.49. By direction and band, the masses run from about 0.084 to 1.1 or more, so one mass stands for them only roughly. None of these numbers for the holes counts as a value, since the crystal would distort.", "With so narrow a calculated gap, ε∞ and a light band's mass can be far off, and the polarons' values with them.", "The remaining notes are on the crystal's structure and ground state.", "Without spin–orbit coupling, a narrow gap in r²SCAN of a compound of Sb, Te, Hg or Tl can be too wide as well as too narrow."]}, "run_times": {"this_property": ["r²SCAN DFPT Γ-point phonons, permittivity and Born charges with their ground state (10 atoms, 5×5×5 k-mesh, 7×7×7 k-mesh for the density and further k-points of its own for the field's response): 41 s on 16 vCPUs (AMD EPYC).", "r²SCAN single point with band energies, 5 runs (10 atoms, 4×4×4 k-mesh): from 8 s (bands at 6 k-points) to 17 s (bands at 49 k-points) on 4 vCPUs (Intel Xeon), summing to 53 s.", "Together these used 14 vCPU-minutes."]}}